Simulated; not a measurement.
{"formula": "BiAsTeSe2", "space_group": "R3m", "property": "refractive index and optical absorption", "method": {"name": "r²SCAN+rVV10 by independent particles, moved to HSE06's gap, without excitons, local fields, phonons or spin–orbit coupling", "program": "dft", "known_error": "In our test on PbTe, whose gap spin–orbit coupling nearly closes, this method falsely made it a solar cell of 28% efficiency."}, "notes": ["Local fields would lower the index and the absorption most for light polarised perpendicular to its layers. In our tests on four layered semiconductors, that index less the one within the layers was 0.2 to 0.6 too high, so a large birefringence may be half the real one, and a small one many times too small or of the wrong sign. If p, d or f levels of Bi and Te form a band edge, spin–orbit coupling mixes them, which can brighten a weak or forbidden transition, though not one that parity forbids, and can shrink the spread between polarisations.", "The onsets share the error of HSE06's gap. In our tests on 56 compounds of Tl, Pb or Bi, HSE06 without spin–orbit coupling missed the measured gap by 0.5 eV on average, and was usually too wide.", "The remaining notes are on the crystal's structure and ground state.", "The ground state's two gaps alone don't show whether spin–orbit coupling has inverted the bands.", "Without spin–orbit coupling, the gap in r²SCAN+rVV10 of a compound of Pb, Bi or Po can be far wider than the real one, as it is in PbTe and Bi₂Te₃.", "With spin–orbit coupling a gap in r²SCAN+rVV10 is usually too narrow, unless the bands are inverted, so it needn't be nearer the real one than the gap without."], "caution": "Some of these results are doubtful; see the notes after them.", "structure": {"cell": {"a": 4.049, "c": 29.335}, "sites": [["Bi", "3a", 0, 0, 0], ["As", "3a", 0, 0, 0.21], ["Te", "3a", 0, 0, 0.8235], ["Se", "3a", 0, 0, 0.3888], ["Se", "3a", 0, 0, 0.601]], "relaxed_in": "r²SCAN+rVV10", "starting_structure": "a calculated one, made by putting other elements into a structure from the Materials Project or the Crystallography Open Database and relaxing it with the learned potential PET-OMat"}, "values": {"refractive_index_at_long_wavelengths": 4.89, "electronic_permittivity": 23.9, "refractive_index_at_589_nm": 6.8, "refractive_index_at_589_nm_by_polarisation": {"across c": 7.17, "along c": 6.16}, "birefringence_at_long_wavelengths": 0.376, "birefringence_at_589_nm": 1.016, "abbe_number": null, "onset_of_direct_absorption_at_1_per_μm_eV": 1.06, "onset_above_band_gap_eV": 0.37, "onset_of_direct_absorption_at_10_per_μm_eV": 1.46, "direct_absorption_at_589_nm_per_μm": 67, "efficiency_of_an_ideal_solar_cell_0.5_μm_thick_by_direct_absorption_percent": 18.5}, "ground_state": {"method": "r²SCAN+rVV10", "program": "dft", "energy_above_hull_meV_per_atom": 10, "magnetic_order": "none"}, "notes_on_the_results": {"notes": ["Spin–orbit coupling takes much of HSE06's gap, so this spectrum, which lacks it, may be far from the real one.", "Every transition is moved up by 0.22 eV, which makes the least direct gap 0.69 eV, as in HSE06. That is also its band gap.", "The transition across r²SCAN+rVV10's least direct gap, at Γ, is weak: its Kane energy 2|p|²/m is 0.75 eV, as a mean over polarisations (0.00 across c and 2.3 along c). The first transition at that point whose mean Kane energy is 1 eV or more lies 0.71 eV higher.", "Direct absorption that is under 1 per μm, but can still matter in a thick piece, begins at the least direct gap of 0.69 eV.", "Some polarisation reaches 1 per μm at 0.98 eV, and at 1.07 eV all of them do, a spread of 0.09 eV. By axis, it is first reached at 1.07 eV across c and 0.98 eV along c.", "Up to 8 eV, the mean ε₂, smoothed, has a peak of 51 at 2.6 eV.", "Light of 589 nm lies above the direct gap, so the index there is the real part of a complex one, which we haven't tested and which can change fast with the wavelength. The mean index doesn't rise from 656 nm to 486, where it is 6.62 and 5.65, so it has no Abbe number.", "Sunlight (AM1.5G) offers 61.0 mA/cm² above the band gap of 0.69 eV, of which a film 500 nm thick on a mirror, with no reflection at its front, absorbs 49.3. With only the radiative loss of a perfect absorber with that gap, a film's efficiency would be 18.5%.", "Spin–orbit coupling, which is left out, narrows the least direct gap by 0.45 eV, and may move the onsets by as much. A solar cell's efficiency could be far from this one.", "Spin–orbit coupling may invert these bands, which would make this spectrum's edge false."]}, "run_times": {"this_property": ["HSE06 single point with band energies (5 atoms, 121 k-points, bands at 4 k-points): 26 s on 16 vCPUs (AMD EPYC).", "r²SCAN+rVV10 single point with independent-particle optics, 2 runs (5 atoms, 338 k-points): 32 s (1 k-point for the optics, 8 empty bands) and 21 min (26 empty bands) on 4 vCPUs (AMD EPYC).", "Together these used 92 vCPU-minutes."]}}